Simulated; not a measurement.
{"material": "amorphous Al₀.₇Zr₀.₃O₁.₆₅ on GaN", "family": "amorphous insulators on GaN and silicon carbide", "design": {"channel": "GaN", "host": "Al", "guest": "Zr", "share": 0.3, "nitrogen": 0}, "what": "one periodic stack of amorphous Al₀.₇Zr₀.₃O₁.₆₅ and GaN(0001), with two interfaces", "formula": "Al32Ga120Zr14H18N120O85", "method": "Quenched from the melt with the learned potential PET-MAD, and partly relaxed in r²SCAN with the channel's inner planes held. The barriers use this stack's line-up, HSE06 edges for the channel, and dielectric-dependent PBE0 edges for the vibrating glass. The channel is two mirrored halves, whose backs are capped with hydrogen and face each other across a gap.", "check_against_measurements": {"summary": "Barriers for holes were compared with 18 photoemission values from three groups, mostly of simple oxides on GaN. A change of insulator within one group's values was 0.63 eV off, against 1.03 eV for predicting no change, but among the metal oxides alone it was hardly better than predicting no change. Barriers for electrons failed the same check (1.6 eV off, no better than no change), and oxynitrides, the interface's own dipole and the other properties are unchecked.", "properties": {"barrier for holes": {"bar": "missed, with an error in a change of 0.63 eV, where 0.5 was allowed and predicting no change gives 1.03", "least_change_taken_as_resolved": "0.65 eV"}}, "failed": {"barrier for electrons": "an error in a change of 1.63 eV, against a bar of 0.50 and 1.60 for predicting no change"}}, "caveats": ["The hybrid's gaps of these glasses can miss those of real films by about 2 eV either way. Silica's is 9.9 eV against a measured 8.9 (Afanas'ev and Stesmans, 2000), and MgO's barriers on GaN are 2.3 eV for holes and 0.1 for electrons, against a measured 1.2 and 2.8 (Supardan and colleagues, 2019)."], "caution": "Some of these results are doubtful; see the notes after them.", "against_photoemission": "This very pair wasn't compared. In the check's Al₂O₃ on GaN, the insulator's conduction edge over the channel's valence edge is 0.13 eV above the median of 3 series of measurements (whose values span 0.8 eV), and the barrier for holes is within 0.1 eV of the median of 2 series of measurements (whose values span 0.8 eV). This design may miss by another amount.", "quench_ps": 13.8, "barriers_ev": {"electrons": 1.681, "holes": 2.028}, "r2scan_gap_at_one_k_point_ev": 2.363, "largest_force_left_ev_angstrom": 0.11, "structure_from_learned_potential": {"lattice_angstrom": [[9.567, 5.524, 0.0], [-9.567, 5.524, 0.0], [0.0, 0.0, 45.047]], "sites_fractional": [["Ga", 0.0065, 0.5056, 0.6233], ["Ga", 0.1755, 0.8374, 0.6226], ["Ga", 0.0069, 0.0014, 0.6248], ["Ga", 0.1741, 0.3415, 0.6228], ["Ga", 0.3417, 0.6721, 0.6212], ["Ga", 0.3454, 0.1667, 0.6232], ["Ga", 0.504, 0.5021, 0.6205], ["Ga", 0.6758, 0.833, 0.6205], ["Ga", 0.5081, 0.9995, 0.6243], ["Ga", 0.675, 0.3436, 0.6241], ["Ga", 0.846, 0.671, 0.6187], ["Ga", 0.8408, 0.1731, 0.6261], ["N", 0.1728, 0.6686, 0.6084], ["N", 0.3432, 0.0001, 0.6079], ["N", 0.1749, 0.1708, 0.6114], ["N", 0.3389, 0.5039, 0.6073], ["N", 0.5099, 0.8369, 0.6077], ["N", 0.5066, 0.336, 0.6084], ["N", 0.6738, 0.6657, 0.6071], ["N", 0.8418, 0.0066, 0.6099], ["N", 0.6727, 0.1723, 0.6114], ["N", 0.8412, 0.5013, 0.6072], ["N", 0.0126, 0.8427, 0.6073], ["N", 0.0045, 0.3366, 0.6095], ["Ga", 0.1669, 0.6667, 0.5652], ["Ga", 0.3347, 0.9996, 0.5652], ["Ga", 0.1678, 0.1669, 0.5664], ["Ga", 0.3336, 0.5004, 0.5646], ["Ga", 0.501, 0.8343, 0.5648], ["Ga", 0.501, 0.3332, 0.5653], ["Ga", 0.6671, 0.6663, 0.5642], ["Ga", 0.8352, 0.002, 0.5659], ["Ga", 0.6674, 0.1674, 0.5666], ["Ga", 0.8341, 0.4992, 0.5646], ["Ga", 0.0027, 0.8357, 0.5647], ["Ga", 0.0, 0.3337, 0.5659], ["N", 0.0, 0.5, 0.551], ["N", 0.1667, 0.8333, 0.551], ["N", 0.0, 0.0, 0.551], ["N", 0.1667, 0.3333, 0.551], ["N", 0.3333, 0.6667, 0.551], ["N", 0.3333, 0.1667, 0.551], ["N", 0.5, 0.5, 0.551], ["N", 0.6667, 0.8333, 0.551], ["N", 0.5, 0.0, 0.551], ["N", 0.6667, 0.3333, 0.551], ["N", 0.8333, 0.6667, 0.551], ["N", 0.8333, 0.1667, 0.551], ["Ga", 0.0, 0.5, 0.5075], ["Ga", 0.1667, 0.8333, 0.5075], ["Ga", 0.0, 0.0, 0.5075], ["Ga", 0.1667, 0.3333, 0.5075], ["Ga", 0.3333, 0.6667, 0.5075], ["Ga", 0.3333, 0.1667, 0.5075], ["Ga", 0.5, 0.5, 0.5075], ["Ga", 0.6667, 0.8333, 0.5075], ["Ga", 0.5, 0.0, 0.5075], ["Ga", 0.6667, 0.3333, 0.5075], ["Ga", 0.8333, 0.6667, 0.5075], ["Ga", 0.8333, 0.1667, 0.5075], ["N", 0.1667, 0.6667, 0.4933], ["N", 0.3333, 1.0, 0.4933], ["N", 0.1667, 0.1667, 0.4933], ["N", 0.3333, 0.5, 0.4933], ["N", 0.5, 0.8333, 0.4933], ["N", 0.5, 0.3333, 0.4933], ["N", 0.6667, 0.6667, 0.4933], ["N", 0.8333, 1.0, 0.4933], ["N", 0.6667, 0.1667, 0.4933], ["N", 0.8333, 0.5, 0.4933], ["N", 0.0, 0.8333, 0.4933], ["N", 1.0, 0.3333, 0.4933], ["Ga", 0.1667, 0.6667, 0.4499], ["Ga", 0.3333, 1.0, 0.4499], ["Ga", 0.1667, 0.1667, 0.4499], ["Ga", 0.3333, 0.5, 0.4499], ["Ga", 0.5, 0.8333, 0.4499], ["Ga", 0.5, 0.3333, 0.4499], ["Ga", 0.6667, 0.6667, 0.4499], ["Ga", 0.8333, 1.0, 0.4499], ["Ga", 0.6667, 0.1667, 0.4499], ["Ga", 0.8333, 0.5, 0.4499], ["Ga", 0.0, 0.8333, 0.4499], ["Ga", 1.0, 0.3333, 0.4499], ["N", 0.0, 0.5, 0.4357], ["N", 0.1667, 0.8333, 0.4357], ["N", 0.0, 0.0, 0.4357], ["N", 0.1667, 0.3333, 0.4357], ["N", 0.3333, 0.6667, 0.4357], ["N", 0.3333, 0.1667, 0.4357], ["N", 0.5, 0.5, 0.4357], ["N", 0.6667, 0.8333, 0.4357], ["N", 0.5, 0.0, 0.4357], ["N", 0.6667, 0.3333, 0.4357], ["N", 0.8333, 0.6667, 0.4357], ["N", 0.8333, 0.1667, 0.4357], ["Ga", 0.0, 0.5, 0.3922], ["Ga", 0.1667, 0.8333, 0.3922], ["Ga", 0.0, 0.0, 0.3922], ["Ga", 0.1667, 0.3333, 0.3922], ["Ga", 0.3333, 0.6667, 0.3922], ["Ga", 0.3333, 0.1667, 0.3922], ["Ga", 0.5, 0.5, 0.3922], ["Ga", 0.6667, 0.8333, 0.3922], ["Ga", 0.5, 0.0, 0.3922], ["Ga", 0.6667, 0.3333, 0.3922], ["Ga", 0.8333, 0.6667, 0.3922], ["Ga", 0.8333, 0.1667, 0.3922], ["N", 0.1667, 0.6667, 0.378], ["N", 0.3333, 1.0, 0.378], ["N", 0.1667, 0.1667, 0.378], ["N", 0.3333, 0.5, 0.378], ["N", 0.5, 0.8333, 0.378], ["N", 0.5, 0.3333, 0.378], ["N", 0.6667, 0.6667, 0.378], ["N", 0.8333, 1.0, 0.378], ["N", 0.6667, 0.1667, 0.378], ["N", 0.8333, 0.5, 0.378], ["N", 0.0, 0.8333, 0.378], ["N", 1.0, 0.3333, 0.378], ["H", 0.3333, 1.0, 0.3554], ["H", 0.1667, 0.1667, 0.3554], ["H", 0.3333, 0.5, 0.3554], ["H", 0.5, 0.8333, 0.3554], ["H", 0.6667, 0.6667, 0.3554], ["H", 0.6667, 0.1667, 0.3554], ["H", 0.8333, 0.5, 0.3554], ["H", 0.0, 0.8333, 0.3554], ["H", 1.0, 0.3333, 0.3554], ["Ga", 0.9938, 0.4947, 0.0001], ["Ga", 0.1663, 0.8333, 0.001], ["Ga", 0.9973, 0.9939, 0.9997], ["Ga", 0.1627, 0.3316, 0.0017], ["Ga", 0.3311, 0.664, 0.002], ["Ga", 0.331, 0.1699, 0.9993], ["Ga", 0.4964, 0.5009, 0.9998], ["Ga", 0.6693, 0.8359, 0.0005], ["Ga", 0.496, 0.9982, 0.9971], ["Ga", 0.6589, 0.3254, 0.9976], ["Ga", 0.8339, 0.6653, 0.0011], ["Ga", 0.8343, 0.1649, 0.0004], ["N", 0.1621, 0.664, 0.014], ["N", 0.3339, 0.003, 0.0136], ["N", 0.1613, 0.1627, 0.0141], ["N", 0.3303, 0.4972, 0.0154], ["N", 0.5003, 0.834, 0.0136], ["N", 0.4963, 0.3349, 0.0138], ["N", 0.6657, 0.6661, 0.0142], ["N", 0.8348, 0.9988, 0.015], ["N", 0.6645, 0.1605, 0.0133], ["N", 0.8259, 0.4943, 0.0135], ["N", 0.9992, 0.8311, 0.0152], ["N", 0.9978, 0.332, 0.0153], ["Ga", 0.1655, 0.666, 0.0576], ["Ga", 0.3343, 0.001, 0.057], ["Ga", 0.166, 0.1657, 0.0574], ["Ga", 0.3335, 0.4994, 0.0581], ["Ga", 0.5008, 0.8346, 0.0572], ["Ga", 0.4997, 0.3336, 0.057], ["Ga", 0.6664, 0.6665, 0.0575], ["Ga", 0.834, 0.0001, 0.0578], ["Ga", 0.6661, 0.1656, 0.0567], ["Ga", 0.8317, 0.4985, 0.0571], ["Ga", 0.9999, 0.8334, 0.058], ["Ga", 0.9997, 0.3331, 0.058], ["N", 0.0, 0.5, 0.0719], ["N", 0.1667, 0.8333, 0.0719], ["N", 0.0, 0.0, 0.0719], ["N", 0.1667, 0.3333, 0.0719], ["N", 0.3333, 0.6667, 0.0719], ["N", 0.3333, 0.1667, 0.0719], ["N", 0.5, 0.5, 0.0719], ["N", 0.6667, 0.8333, 0.0719], ["N", 0.5, 0.0, 0.0719], ["N", 0.6667, 0.3333, 0.0719], ["N", 0.8333, 0.6667, 0.0719], ["N", 0.8333, 0.1667, 0.0719], ["Ga", 0.0, 0.5, 0.1153], ["Ga", 0.1667, 0.8333, 0.1153], ["Ga", 0.0, 0.0, 0.1153], ["Ga", 0.1667, 0.3333, 0.1153], ["Ga", 0.3333, 0.6667, 0.1153], ["Ga", 0.3333, 0.1667, 0.1153], ["Ga", 0.5, 0.5, 0.1153], ["Ga", 0.6667, 0.8333, 0.1153], ["Ga", 0.5, 0.0, 0.1153], ["Ga", 0.6667, 0.3333, 0.1153], ["Ga", 0.8333, 0.6667, 0.1153], ["Ga", 0.8333, 0.1667, 0.1153], ["N", 0.1667, 0.6667, 0.1295], ["N", 0.3333, 1.0, 0.1295], ["N", 0.1667, 0.1667, 0.1295], ["N", 0.3333, 0.5, 0.1295], ["N", 0.5, 0.8333, 0.1295], ["N", 0.5, 0.3333, 0.1295], ["N", 0.6667, 0.6667, 0.1295], ["N", 0.8333, 1.0, 0.1295], ["N", 0.6667, 0.1667, 0.1295], ["N", 0.8333, 0.5, 0.1295], ["N", 0.0, 0.8333, 0.1295], ["N", 1.0, 0.3333, 0.1295], ["Ga", 0.1667, 0.6667, 0.173], ["Ga", 0.3333, 1.0, 0.173], ["Ga", 0.1667, 0.1667, 0.173], ["Ga", 0.3333, 0.5, 0.173], ["Ga", 0.5, 0.8333, 0.173], ["Ga", 0.5, 0.3333, 0.173], ["Ga", 0.6667, 0.6667, 0.173], ["Ga", 0.8333, 1.0, 0.173], ["Ga", 0.6667, 0.1667, 0.173], ["Ga", 0.8333, 0.5, 0.173], ["Ga", 0.0, 0.8333, 0.173], ["Ga", 1.0, 0.3333, 0.173], ["N", 0.0, 0.5, 0.1872], ["N", 0.1667, 0.8333, 0.1872], ["N", 0.0, 0.0, 0.1872], ["N", 0.1667, 0.3333, 0.1872], ["N", 0.3333, 0.6667, 0.1872], ["N", 0.3333, 0.1667, 0.1872], ["N", 0.5, 0.5, 0.1872], ["N", 0.6667, 0.8333, 0.1872], ["N", 0.5, 0.0, 0.1872], ["N", 0.6667, 0.3333, 0.1872], ["N", 0.8333, 0.6667, 0.1872], ["N", 0.8333, 0.1667, 0.1872], ["Ga", 0.0, 0.5, 0.2306], ["Ga", 0.1667, 0.8333, 0.2306], ["Ga", 0.0, 0.0, 0.2306], ["Ga", 0.1667, 0.3333, 0.2306], ["Ga", 0.3333, 0.6667, 0.2306], ["Ga", 0.3333, 0.1667, 0.2306], ["Ga", 0.5, 0.5, 0.2306], ["Ga", 0.6667, 0.8333, 0.2306], ["Ga", 0.5, 0.0, 0.2306], ["Ga", 0.6667, 0.3333, 0.2306], ["Ga", 0.8333, 0.6667, 0.2306], ["Ga", 0.8333, 0.1667, 0.2306], ["N", 0.1667, 0.6667, 0.2448], ["N", 0.3333, 1.0, 0.2448], ["N", 0.1667, 0.1667, 0.2448], ["N", 0.3333, 0.5, 0.2448], ["N", 0.5, 0.8333, 0.2448], ["N", 0.5, 0.3333, 0.2448], ["N", 0.6667, 0.6667, 0.2448], ["N", 0.8333, 1.0, 0.2448], ["N", 0.6667, 0.1667, 0.2448], ["N", 0.8333, 0.5, 0.2448], ["N", 0.0, 0.8333, 0.2448], ["N", 1.0, 0.3333, 0.2448], ["H", 0.3333, 1.0, 0.2675], ["H", 0.1667, 0.1667, 0.2675], ["H", 0.3333, 0.5, 0.2675], ["H", 0.5, 0.8333, 0.2675], ["H", 0.6667, 0.6667, 0.2675], ["H", 0.6667, 0.1667, 0.2675], ["H", 0.8333, 0.5, 0.2675], ["H", 0.0, 0.8333, 0.2675], ["H", 1.0, 0.3333, 0.2675], ["O", 0.541, 0.9726, 0.8734], ["O", 0.8693, 0.0013, 0.7634], ["O", 0.9765, 0.6904, 0.9101], ["Al", 0.3426, 0.6103, 0.8316], ["Zr", 0.9657, 0.3368, 0.9301], ["Al", 0.0462, 0.4294, 0.7941], ["Al", 0.7009, 0.0732, 0.8897], ["O", 0.306, 0.3622, 0.9153], ["O", 0.136, 0.5404, 0.7119], ["O", 0.9923, 0.7908, 0.7625], ["Zr", 0.4425, 0.6107, 0.749], ["Al", 0.6091, 0.2542, 0.9235], ["O", 0.2208, 0.0447, 0.7129], ["Al", 0.6428, 0.7817, 0.8942], ["O", 0.3104, 0.6689, 0.7637], ["O", 0.2115, 0.8379, 0.6626], ["O", 0.7621, 0.964, 0.905], ["Al", 0.7287, 0.1145, 0.6963], ["Al", 0.1702, 0.7785, 0.8389], ["O", 0.2823, 0.8889, 0.7728], ["O", 0.0309, 0.5547, 0.7744], ["O", 0.8111, 0.1428, 0.8578], ["O", 0.301, 0.4297, 0.7146], ["O", 0.1712, 0.5144, 0.9179], ["O", 0.9811, 0.9293, 0.8693], ["Al", 0.1641, 0.013, 0.8779], ["O", 0.2077, 0.1877, 0.8683], ["O", 0.9215, 0.3687, 0.8239], ["O", 0.3276, 0.648, 0.9616], ["O", 0.032, 0.1122, 0.8208], ["O", 0.7907, 0.4467, 0.7212], ["O", 0.6506, 0.9615, 0.8124], ["Al", 0.0489, 0.0129, 0.7025], ["O", 0.7015, 0.4101, 0.6635], ["Al", 0.3041, 0.0063, 0.9414], ["Al", 0.3601, 0.53, 0.6809], ["O", 0.9855, 0.9736, 0.9569], ["O", 0.3714, 0.5333, 0.862], ["Zr", 0.982, 0.1194, 0.8648], ["Zr", 0.8145, 0.6323, 0.7427], ["O", 0.1072, 0.6238, 0.8607], ["O", 0.5015, 0.3473, 0.7137], ["Al", 0.2649, 0.3732, 0.8783], ["Al", 0.6606, 0.8139, 0.821], ["O", 0.2114, 0.1001, 0.7846], ["Al", 0.8191, 0.7911, 0.6788], ["O", 0.7188, 0.6863, 0.9095], ["O", 0.5019, 0.5417, 0.9591], ["O", 0.0175, 0.158, 0.916], ["Al", 0.0015, 0.4321, 0.859], ["Zr", 0.0611, 0.3434, 0.6995], ["Al", 0.3968, 0.7879, 0.9364], ["O", 0.7562, 0.2078, 0.7749], ["O", 0.0059, 0.5356, 0.6645], ["O", 0.9577, 0.4507, 0.9608], ["O", 0.1878, 0.3917, 0.6629], ["Zr", 0.4513, 0.8582, 0.7889], ["O", 0.2813, 0.8001, 0.9093], ["O", 0.5918, 0.2559, 0.9616], ["O", 0.8565, 0.1993, 0.6673], ["Zr", 0.3711, 0.0068, 0.691], ["Zr", 0.1501, 0.7112, 0.7483], ["O", 0.0938, 0.1823, 0.7151], ["O", 0.6843, 0.9441, 0.707], ["Al", 0.1054, 0.6281, 0.9022], ["O", 0.0042, 0.6805, 0.7106], ["O", 0.2051, 0.4652, 0.8129], ["O", 0.3105, 0.7555, 0.825], ["Zr", 0.635, 0.4522, 0.8209], ["O", 0.156, 0.8498, 0.9604], ["Al", 0.8721, 0.7798, 0.8462], ["O", 0.7267, 0.6124, 0.6991], ["Zr", 0.6523, 0.2836, 0.7443], ["Al", 0.3889, 0.9545, 0.8868], ["Al", 0.0073, 0.8234, 0.9395], ["O", 0.3698, 0.6801, 0.662], ["O", 0.8806, 0.8686, 0.7154], ["O", 0.5879, 0.1376, 0.7113], ["O", 0.4778, 0.4852, 0.662], ["O", 0.6771, 0.8024, 0.6611], ["O", 0.9818, 0.969, 0.6657], ["Al", 0.8641, 0.5526, 0.6832], ["Zr", 0.707, 0.1674, 0.8196], ["O", 0.9397, 0.4449, 0.8944], ["Zr", 0.311, 0.2587, 0.7315], ["O", 0.6985, 0.7939, 0.8574], ["O", 0.0399, 0.8159, 0.8246], ["O", 0.0478, 0.292, 0.7744], ["O", 0.43, 0.9415, 0.9576], ["Al", 0.5896, 0.4516, 0.6839], ["O", 0.1569, 0.9854, 0.9162], ["O", 0.2889, 0.8128, 0.7119], ["O", 0.4927, 0.7296, 0.9154], ["O", 0.3451, 0.3926, 0.7671], ["O", 0.4945, 0.6858, 0.808], ["O", 0.8365, 0.6899, 0.96], ["O", 0.8817, 0.6944, 0.6582], ["O", 0.867, 0.2216, 0.723], ["O", 0.4916, 0.0618, 0.8025], ["Al", 0.1497, 0.6842, 0.6868], ["O", 0.4364, 0.0974, 0.9118], ["O", 0.529, 0.9689, 0.6658], ["O", 0.4273, 0.3629, 0.8208], ["O", 0.8641, 0.1534, 0.9604], ["O", 0.6631, 0.4119, 0.9064], ["O", 0.644, 0.2968, 0.8347], ["O", 0.701, 0.4694, 0.7772], ["Al", 0.3149, 0.5019, 0.9395], ["O", 0.2574, 0.9369, 0.8613], ["Al", 0.1834, 0.2032, 0.9365], ["Al", 0.8882, 0.1709, 0.7592], ["Al", 0.3557, 0.0662, 0.7823], ["Zr", 0.9995, 0.9366, 0.7904], ["O", 0.2899, 0.1495, 0.9586], ["Al", 0.7319, 0.8729, 0.7389], ["Zr", 0.234, 0.294, 0.8042], ["O", 0.4847, 0.6731, 0.7066], ["O", 0.0905, 0.3364, 0.8671], ["O", 0.1765, 0.3391, 0.9604], ["O", 0.8103, 0.8041, 0.8102], ["O", 0.7387, 0.2044, 0.9149], ["O", 0.7043, 0.8461, 0.9593], ["O", 0.784, 0.598, 0.8551], ["Al", 0.6721, 0.6746, 0.9475], ["Al", 0.7909, 0.5744, 0.8965], ["O", 0.6706, 0.6899, 0.7512], ["Al", 0.8554, 0.0102, 0.9408], ["Al", 0.5437, 0.8201, 0.6817], ["O", 0.3879, 0.1438, 0.6612], ["O", 0.4468, 0.196, 0.7564], ["O", 0.5693, 0.8416, 0.7572]]}, "structure_after_r2scan": {"lattice_angstrom": [[9.567, 5.524, 0.0], [-9.567, 5.524, 0.0], [0.0, 0.0, 45.047]], "sites_fractional": [["Ga", 0.0036, 0.5047, 0.6234], ["Ga", 0.1734, 0.8364, 0.6227], ["Ga", 0.004, 0.0001, 0.625], ["Ga", 0.1715, 0.3407, 0.6231], ["Ga", 0.3394, 0.6712, 0.6211], ["Ga", 0.3421, 0.1653, 0.6234], ["Ga", 0.5011, 0.501, 0.6208], ["Ga", 0.673, 0.8322, 0.6206], ["Ga", 0.506, 0.9987, 0.6244], ["Ga", 0.6723, 0.3429, 0.6241], ["Ga", 0.8435, 0.6702, 0.6189], ["Ga", 0.8382, 0.1723, 0.6261], ["N", 0.1705, 0.6677, 0.6084], ["N", 0.3413, 0.9994, 0.6081], ["N", 0.1722, 0.17, 0.6115], ["N", 0.3366, 0.5029, 0.6074], ["N", 0.5079, 0.8365, 0.6078], ["N", 0.5038, 0.335, 0.6086], ["N", 0.6711, 0.6648, 0.6073], ["N", 0.8395, 0.0058, 0.6099], ["N", 0.6704, 0.1717, 0.6113], ["N", 0.8387, 0.5007, 0.6073], ["N", 0.0104, 0.8416, 0.6075], ["N", 0.0022, 0.3362, 0.6096], ["Ga", 0.1665, 0.6666, 0.5653], ["Ga", 0.3346, 0.9996, 0.5653], ["Ga", 0.1673, 0.1668, 0.5665], ["Ga", 0.3334, 0.5002, 0.5646], ["Ga", 0.5008, 0.8344, 0.5649], ["Ga", 0.5007, 0.3331, 0.5653], ["Ga", 0.6668, 0.6661, 0.5644], ["Ga", 0.835, 0.0019, 0.566], ["Ga", 0.6671, 0.1673, 0.5666], ["Ga", 0.8339, 0.4992, 0.5647], ["Ga", 0.0024, 0.8356, 0.5648], ["Ga", 0.9997, 0.3336, 0.566], ["N", 0.0, 0.5, 0.551], ["N", 0.1667, 0.8333, 0.551], ["N", 0.0, 0.0, 0.551], ["N", 0.1667, 0.3333, 0.551], ["N", 0.3333, 0.6667, 0.551], ["N", 0.3333, 0.1667, 0.551], ["N", 0.5, 0.5, 0.551], ["N", 0.6667, 0.8333, 0.551], ["N", 0.5, 0.0, 0.551], ["N", 0.6667, 0.3333, 0.551], ["N", 0.8333, 0.6667, 0.551], ["N", 0.8333, 0.1667, 0.551], ["Ga", 0.0, 0.5, 0.5075], ["Ga", 0.1667, 0.8333, 0.5075], ["Ga", 0.0, 0.0, 0.5075], ["Ga", 0.1667, 0.3333, 0.5075], ["Ga", 0.3333, 0.6667, 0.5075], ["Ga", 0.3333, 0.1667, 0.5075], ["Ga", 0.5, 0.5, 0.5075], ["Ga", 0.6667, 0.8333, 0.5075], ["Ga", 0.5, 0.0, 0.5075], ["Ga", 0.6667, 0.3333, 0.5075], ["Ga", 0.8333, 0.6667, 0.5075], ["Ga", 0.8333, 0.1667, 0.5075], ["N", 0.1667, 0.6667, 0.4933], ["N", 0.3333, 1.0, 0.4933], ["N", 0.1667, 0.1667, 0.4933], ["N", 0.3333, 0.5, 0.4933], ["N", 0.5, 0.8333, 0.4933], ["N", 0.5, 0.3333, 0.4933], ["N", 0.6667, 0.6667, 0.4933], ["N", 0.8333, 1.0, 0.4933], ["N", 0.6667, 0.1667, 0.4933], ["N", 0.8333, 0.5, 0.4933], ["N", 0.0, 0.8333, 0.4933], ["N", 1.0, 0.3333, 0.4933], ["Ga", 0.1667, 0.6667, 0.4499], ["Ga", 0.3333, 1.0, 0.4499], ["Ga", 0.1667, 0.1667, 0.4499], ["Ga", 0.3333, 0.5, 0.4499], ["Ga", 0.5, 0.8333, 0.4499], ["Ga", 0.5, 0.3333, 0.4499], ["Ga", 0.6667, 0.6667, 0.4499], ["Ga", 0.8333, 1.0, 0.4499], ["Ga", 0.6667, 0.1667, 0.4499], ["Ga", 0.8333, 0.5, 0.4499], ["Ga", 0.0, 0.8333, 0.4499], ["Ga", 1.0, 0.3333, 0.4499], ["N", 0.0, 0.5, 0.4357], ["N", 0.1667, 0.8333, 0.4357], ["N", 0.0, 0.0, 0.4357], ["N", 0.1667, 0.3333, 0.4357], ["N", 0.3333, 0.6667, 0.4357], ["N", 0.3333, 0.1667, 0.4357], ["N", 0.5, 0.5, 0.4357], ["N", 0.6667, 0.8333, 0.4357], ["N", 0.5, 0.0, 0.4357], ["N", 0.6667, 0.3333, 0.4357], ["N", 0.8333, 0.6667, 0.4357], ["N", 0.8333, 0.1667, 0.4357], ["Ga", 0.0, 0.5, 0.3922], ["Ga", 0.1667, 0.8333, 0.3922], ["Ga", 0.0, 0.0, 0.3922], ["Ga", 0.1667, 0.3333, 0.3922], ["Ga", 0.3333, 0.6667, 0.3922], ["Ga", 0.3333, 0.1667, 0.3922], ["Ga", 0.5, 0.5, 0.3922], ["Ga", 0.6667, 0.8333, 0.3922], ["Ga", 0.5, 0.0, 0.3922], ["Ga", 0.6667, 0.3333, 0.3922], ["Ga", 0.8333, 0.6667, 0.3922], ["Ga", 0.8333, 0.1667, 0.3922], ["N", 0.1667, 0.6667, 0.378], ["N", 0.3333, 1.0, 0.378], ["N", 0.1667, 0.1667, 0.378], ["N", 0.3333, 0.5, 0.378], ["N", 0.5, 0.8333, 0.378], ["N", 0.5, 0.3333, 0.378], ["N", 0.6667, 0.6667, 0.378], ["N", 0.8333, 1.0, 0.378], ["N", 0.6667, 0.1667, 0.378], ["N", 0.8333, 0.5, 0.378], ["N", 0.0, 0.8333, 0.378], ["N", 1.0, 0.3333, 0.378], ["H", 0.3333, 1.0, 0.3554], ["H", 0.1667, 0.1667, 0.3554], ["H", 0.3333, 0.5, 0.3554], ["H", 0.5, 0.8333, 0.3554], ["H", 0.6667, 0.6667, 0.3554], ["H", 0.6667, 0.1667, 0.3554], ["H", 0.8333, 0.5, 0.3554], ["H", 0.0, 0.8333, 0.3554], ["H", 1.0, 0.3333, 0.3554], ["Ga", 0.9914, 0.4942, 0.0], ["Ga", 0.1637, 0.8333, 0.0009], ["Ga", 0.9952, 0.9944, 0.9998], ["Ga", 0.1604, 0.3308, 0.002], ["Ga", 0.3289, 0.6635, 0.0018], ["Ga", 0.3291, 0.1698, 0.9994], ["Ga", 0.4943, 0.5009, 0.9999], ["Ga", 0.6674, 0.8364, 0.0005], ["Ga", 0.493, 0.9979, 0.9968], ["Ga", 0.6559, 0.3241, 0.9978], ["Ga", 0.8316, 0.6653, 0.0011], ["Ga", 0.8316, 0.1649, 0.0006], ["N", 0.1601, 0.664, 0.0138], ["N", 0.3315, 0.0026, 0.0136], ["N", 0.1596, 0.1626, 0.0143], ["N", 0.3283, 0.4972, 0.0153], ["N", 0.498, 0.8337, 0.0133], ["N", 0.4944, 0.3349, 0.0138], ["N", 0.6637, 0.6666, 0.0142], ["N", 0.8331, 0.999, 0.0149], ["N", 0.662, 0.1599, 0.0134], ["N", 0.8237, 0.4941, 0.0134], ["N", 0.9971, 0.8313, 0.0151], ["N", 0.9957, 0.3318, 0.0153], ["Ga", 0.1653, 0.6661, 0.0575], ["Ga", 0.3341, 0.001, 0.057], ["Ga", 0.1658, 0.1657, 0.0575], ["Ga", 0.3332, 0.4995, 0.0581], ["Ga", 0.5004, 0.8346, 0.0571], ["Ga", 0.4995, 0.3337, 0.0571], ["Ga", 0.6661, 0.6666, 0.0575], ["Ga", 0.8338, 0.0002, 0.0578], ["Ga", 0.6656, 0.1654, 0.0568], ["Ga", 0.8313, 0.4985, 0.0571], ["Ga", 0.9997, 0.8335, 0.058], ["Ga", 0.9994, 0.3331, 0.058], ["N", 0.0, 0.5, 0.0719], ["N", 0.1667, 0.8333, 0.0719], ["N", 0.0, 0.0, 0.0719], ["N", 0.1667, 0.3333, 0.0719], ["N", 0.3333, 0.6667, 0.0719], ["N", 0.3333, 0.1667, 0.0719], ["N", 0.5, 0.5, 0.0719], ["N", 0.6667, 0.8333, 0.0719], ["N", 0.5, 0.0, 0.0719], ["N", 0.6667, 0.3333, 0.0719], ["N", 0.8333, 0.6667, 0.0719], ["N", 0.8333, 0.1667, 0.0719], ["Ga", 0.0, 0.5, 0.1153], ["Ga", 0.1667, 0.8333, 0.1153], ["Ga", 0.0, 0.0, 0.1153], ["Ga", 0.1667, 0.3333, 0.1153], ["Ga", 0.3333, 0.6667, 0.1153], ["Ga", 0.3333, 0.1667, 0.1153], ["Ga", 0.5, 0.5, 0.1153], ["Ga", 0.6667, 0.8333, 0.1153], ["Ga", 0.5, 0.0, 0.1153], ["Ga", 0.6667, 0.3333, 0.1153], ["Ga", 0.8333, 0.6667, 0.1153], ["Ga", 0.8333, 0.1667, 0.1153], ["N", 0.1667, 0.6667, 0.1295], ["N", 0.3333, 1.0, 0.1295], ["N", 0.1667, 0.1667, 0.1295], ["N", 0.3333, 0.5, 0.1295], ["N", 0.5, 0.8333, 0.1295], ["N", 0.5, 0.3333, 0.1295], ["N", 0.6667, 0.6667, 0.1295], ["N", 0.8333, 1.0, 0.1295], ["N", 0.6667, 0.1667, 0.1295], ["N", 0.8333, 0.5, 0.1295], ["N", 0.0, 0.8333, 0.1295], ["N", 1.0, 0.3333, 0.1295], ["Ga", 0.1667, 0.6667, 0.173], ["Ga", 0.3333, 1.0, 0.173], ["Ga", 0.1667, 0.1667, 0.173], ["Ga", 0.3333, 0.5, 0.173], ["Ga", 0.5, 0.8333, 0.173], ["Ga", 0.5, 0.3333, 0.173], ["Ga", 0.6667, 0.6667, 0.173], ["Ga", 0.8333, 1.0, 0.173], ["Ga", 0.6667, 0.1667, 0.173], ["Ga", 0.8333, 0.5, 0.173], ["Ga", 0.0, 0.8333, 0.173], ["Ga", 1.0, 0.3333, 0.173], ["N", 0.0, 0.5, 0.1872], ["N", 0.1667, 0.8333, 0.1872], ["N", 0.0, 0.0, 0.1872], ["N", 0.1667, 0.3333, 0.1872], ["N", 0.3333, 0.6667, 0.1872], ["N", 0.3333, 0.1667, 0.1872], ["N", 0.5, 0.5, 0.1872], ["N", 0.6667, 0.8333, 0.1872], ["N", 0.5, 0.0, 0.1872], ["N", 0.6667, 0.3333, 0.1872], ["N", 0.8333, 0.6667, 0.1872], ["N", 0.8333, 0.1667, 0.1872], ["Ga", 0.0, 0.5, 0.2306], ["Ga", 0.1667, 0.8333, 0.2306], ["Ga", 0.0, 0.0, 0.2306], ["Ga", 0.1667, 0.3333, 0.2306], ["Ga", 0.3333, 0.6667, 0.2306], ["Ga", 0.3333, 0.1667, 0.2306], ["Ga", 0.5, 0.5, 0.2306], ["Ga", 0.6667, 0.8333, 0.2306], ["Ga", 0.5, 0.0, 0.2306], ["Ga", 0.6667, 0.3333, 0.2306], ["Ga", 0.8333, 0.6667, 0.2306], ["Ga", 0.8333, 0.1667, 0.2306], ["N", 0.1667, 0.6667, 0.2448], ["N", 0.3333, 1.0, 0.2448], ["N", 0.1667, 0.1667, 0.2448], ["N", 0.3333, 0.5, 0.2448], ["N", 0.5, 0.8333, 0.2448], ["N", 0.5, 0.3333, 0.2448], ["N", 0.6667, 0.6667, 0.2448], ["N", 0.8333, 1.0, 0.2448], ["N", 0.6667, 0.1667, 0.2448], ["N", 0.8333, 0.5, 0.2448], ["N", 0.0, 0.8333, 0.2448], ["N", 1.0, 0.3333, 0.2448], ["H", 0.3333, 1.0, 0.2675], ["H", 0.1667, 0.1667, 0.2675], ["H", 0.3333, 0.5, 0.2675], ["H", 0.5, 0.8333, 0.2675], ["H", 0.6667, 0.6667, 0.2675], ["H", 0.6667, 0.1667, 0.2675], ["H", 0.8333, 0.5, 0.2675], ["H", 0.0, 0.8333, 0.2675], ["H", 1.0, 0.3333, 0.2675], ["O", 0.5311, 0.9734, 0.8726], ["O", 0.8576, 0.9985, 0.7633], ["O", 0.9694, 0.6908, 0.9101], ["Al", 0.331, 0.6069, 0.8316], ["Zr", 0.9557, 0.3328, 0.93], ["Al", 0.0343, 0.4257, 0.7942], ["Al", 0.6897, 0.071, 0.8895], ["O", 0.295, 0.3569, 0.9152], ["O", 0.1283, 0.538, 0.7118], ["O", 0.9802, 0.7869, 0.7627], ["Zr", 0.4316, 0.6075, 0.7491], ["Al", 0.6012, 0.2525, 0.9239], ["O", 0.2123, 0.042, 0.7132], ["Al", 0.6365, 0.782, 0.8942], ["O", 0.2989, 0.6645, 0.7639], ["O", 0.2058, 0.8358, 0.6628], ["O", 0.7556, 0.9649, 0.9047], ["Al", 0.7194, 0.112, 0.696], ["Al", 0.1595, 0.7762, 0.839], ["O", 0.271, 0.8848, 0.7733], ["O", 0.017, 0.5497, 0.7741], ["O", 0.7997, 0.1417, 0.8577], ["O", 0.2946, 0.4286, 0.7148], ["O", 0.1624, 0.5106, 0.9178], ["O", 0.9715, 0.9271, 0.8694], ["Al", 0.1548, 0.013, 0.8776], ["O", 0.196, 0.1864, 0.8673], ["O", 0.9106, 0.3667, 0.8239], ["O", 0.3211, 0.6439, 0.9613], ["O", 0.0181, 0.1083, 0.8206], ["O", 0.7801, 0.4438, 0.7213], ["O", 0.6403, 0.9588, 0.8123], ["Al", 0.0407, 0.0103, 0.7028], ["O", 0.694, 0.408, 0.6637], ["Al", 0.2981, 0.0054, 0.9415], ["Al", 0.3536, 0.5285, 0.6811], ["O", 0.9819, 0.9766, 0.957], ["O", 0.3573, 0.5291, 0.862], ["Zr", 0.9684, 0.1154, 0.8646], ["Zr", 0.8037, 0.6289, 0.743], ["O", 0.0957, 0.6212, 0.8608], ["O", 0.4949, 0.3459, 0.7145], ["Al", 0.2511, 0.3699, 0.8786], ["Al", 0.6504, 0.8112, 0.8211], ["O", 0.2002, 0.0964, 0.7853], ["Al", 0.8124, 0.7886, 0.679], ["O", 0.7128, 0.687, 0.9096], ["O", 0.4984, 0.5406, 0.9591], ["O", 0.0084, 0.1568, 0.916], ["Al", 0.9892, 0.4293, 0.8591], ["Zr", 0.0531, 0.3409, 0.6997], ["Al", 0.3878, 0.7847, 0.9361], ["O", 0.7434, 0.2048, 0.7745], ["O", 0.9986, 0.5344, 0.6645], ["O", 0.9536, 0.4499, 0.9608], ["O", 0.1812, 0.3903, 0.6631], ["Zr", 0.4406, 0.8554, 0.7892], ["O", 0.2721, 0.7978, 0.9092], ["O", 0.5863, 0.2515, 0.9621], ["O", 0.8494, 0.1977, 0.6673], ["Zr", 0.3633, 0.0045, 0.6915], ["Zr", 0.1399, 0.7073, 0.7488], ["O", 0.0869, 0.1803, 0.7153], ["O", 0.6761, 0.9422, 0.7073], ["Al", 0.0959, 0.625, 0.9022], ["O", 0.9949, 0.6771, 0.7108], ["O", 0.1936, 0.4623, 0.8128], ["O", 0.2994, 0.7524, 0.8251], ["Zr", 0.6251, 0.4505, 0.8211], ["O", 0.1497, 0.8499, 0.9602], ["Al", 0.864, 0.7775, 0.8462], ["O", 0.7177, 0.6105, 0.6991], ["Zr", 0.6393, 0.2817, 0.7445], ["Al", 0.3791, 0.9527, 0.8866], ["Al", 0.0011, 0.8238, 0.9394], ["O", 0.3668, 0.6788, 0.6617], ["O", 0.8722, 0.8665, 0.7155], ["O", 0.5791, 0.1348, 0.7115], ["O", 0.4709, 0.4822, 0.6622], ["O", 0.672, 0.8014, 0.6612], ["O", 0.976, 0.9664, 0.6658], ["Al", 0.856, 0.5496, 0.6836], ["Zr", 0.6946, 0.1648, 0.8196], ["O", 0.9306, 0.4439, 0.8947], ["Zr", 0.302, 0.2562, 0.7319], ["O", 0.69, 0.794, 0.8575], ["O", 0.0289, 0.8128, 0.8247], ["O", 0.0344, 0.2879, 0.7745], ["O", 0.4222, 0.9381, 0.9575], ["Al", 0.5816, 0.4482, 0.6843], ["O", 0.151, 0.9902, 0.9162], ["O", 0.2788, 0.8113, 0.7123], ["O", 0.4871, 0.7333, 0.9149], ["O", 0.3313, 0.3871, 0.7674], ["O", 0.4836, 0.6836, 0.8083], ["O", 0.8328, 0.6914, 0.96], ["O", 0.8747, 0.6918, 0.6586], ["O", 0.8592, 0.2188, 0.7227], ["O", 0.4803, 0.0594, 0.8027], ["Al", 0.1402, 0.682, 0.6871], ["O", 0.4291, 0.0957, 0.9118], ["O", 0.5252, 0.9687, 0.6659], ["O", 0.418, 0.3608, 0.8208], ["O", 0.8559, 0.152, 0.9604], ["O", 0.6567, 0.412, 0.9075], ["O", 0.6326, 0.2945, 0.8351], ["O", 0.6873, 0.4646, 0.777], ["Al", 0.3031, 0.495, 0.9396], ["O", 0.2466, 0.935, 0.8615], ["Al", 0.1733, 0.1955, 0.9366], ["Al", 0.8752, 0.168, 0.7592], ["Al", 0.3433, 0.0619, 0.7827], ["Zr", 0.9871, 0.935, 0.7901], ["O", 0.2852, 0.1483, 0.9589], ["Al", 0.7205, 0.8694, 0.7391], ["Zr", 0.2231, 0.2906, 0.805], ["O", 0.4767, 0.672, 0.7068], ["O", 0.0767, 0.3321, 0.8672], ["O", 0.1696, 0.3345, 0.9607], ["O", 0.7995, 0.8004, 0.8103], ["O", 0.7294, 0.2019, 0.9148], ["O", 0.7008, 0.8464, 0.9592], ["O", 0.7744, 0.5959, 0.8555], ["Al", 0.6675, 0.6744, 0.9476], ["Al", 0.7836, 0.5733, 0.8967], ["O", 0.6601, 0.6868, 0.7513], ["Al", 0.8492, 0.0104, 0.9407], ["Al", 0.5381, 0.8183, 0.6816], ["O", 0.3791, 0.1417, 0.6618], ["O", 0.4329, 0.1894, 0.7563], ["O", 0.5571, 0.8379, 0.7571]]}, "definitions": "The barrier for holes is the channel's valence edge less the insulator's, and that for electrons is the insulator's conduction edge less the channel's. By our own rule, the glass's valence edge passes over one filled level for every 20 anions, which in oxides usually puts it 0.2 to 0.7 eV under the highest, and with nitrogen can put it further. Its conduction edge passes over up to as many empty levels that are spread over fewer than ten atoms.", "notes_on_the_results": {"known_limit": "Against 12 measured cases on GaN and SiC, ten of this method's conduction edges were within about 0.8 eV, as often high as low. MgO's was about 3 eV too low, and that of an oxide of Al and Ti 1.5 eV too high. So a change in the barrier for electrons between insulators was no better than predicting none. "}, "run_times": ["r²SCAN and HSE06 on the channel's crystal (4 atoms): 11 s on 16 vCPUs (Intel Xeon).", "melt, quench and vibrations of the glass with PET-MAD, 6 runs (114 atoms): 2,028 to 2,134 s each on 4 vCPUs (AMD EPYC).", "r²SCAN relaxation of the glass in the DFT code, 6 runs (114 atoms): 77 to 222 s each on 16 vCPUs (AMD EPYC, Intel Xeon).", "levels of the glass in the DFT code, once with HSE06 and twice with dielectric-dependent PBE0, 6 runs (114 atoms): 200 to 488 s each on 16 vCPUs (AMD EPYC, Intel Xeon).", "melt and quench of the insulator on the channel with PET-MAD, 10 runs (299 atoms): 721 to 2,574 s each on 16 vCPUs (AMD EPYC, Intel Xeon).", "r²SCAN relaxation of the stack in the DFT code, 10 runs (389 atoms): 317 to 561 s each on 16 vCPUs (AMD EPYC, Intel Xeon)."]}